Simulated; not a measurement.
{"film": "amorphous In–Ga–Zn oxide (In:Ga:Zn = 1:1:4)", "defect": "one added H", "series": "Added H atoms in amorphous In–Ga–Zn oxide (In:Ga:Zn = 1:1:4), from site to site", "method": "Plane-wave PAW DFT in our DFT code, at the one k-point (¼, ¼, ¼) and at the film's own fixed lattice. r²SCAN found the structures, with the middle of a smooth cutoff at 330 eV in the searches and then at 540 eV. HSE06, DD-PBE0 and HISS are single points at those structures, at 510 eV. DD-PBE0 has 1/ε∞ = 0.272 of exact exchange, by the film's calculated ε∞, and HISS is a double range-separated hybrid. An even number of electrons was relaxed without spin, and then tested for a lower magnetic state in r²SCAN, but in the hybrids only at saddles with a narrow gap. \"HSE06, relaxed\" is no single point, but has each structure converged again in HSE06. At each charge DFT relaxed starting structures about the site, and for a full shell that stayed there a learned potential proposed more. The lowest form at the site was taken, which needn't be the lowest in the cell. Where hops were searched, it then settled, step by step, into any lower minimum that it reaches with its electrons kept, either over less than 0.2 eV or, if that minimum is no hop away, by a way no higher than its lowest hop. Values are for the settled form unless they say otherwise. H was searched throughout one sphere, of radius 3.5 Å about an O, so its forms lie at different places. At +1 it's a hydroxyl. At −1 it was searched as H⁻ on metal, and separately as a hydroxyl beside two electrons that metals trap within 4.2 Å of the H, and a level takes the lower of those in each method unless it says otherwise. That second search mostly began by drawing two metals together as the O between them made way. It had no learned potential, hops or settling, so how fast its form arises is unknown, and charge 0 wasn't started from it. A formation energy has the Fermi level at the conduction edge, counts O from ½O₂ and H from ½H₂ at rest, and has Kumagai and Oba's correction for a charge's images. A level (q/q′) is the Fermi level at which those charges tie. Levels are counted from the same method's conduction edge in the perfect cell, with its atoms at rest, so a negative one is in the gap and a positive one in the band. That edge is at Γ, from a 2×2×2 mesh. Electrons that spread over more than a quarter of the atoms are the band's, and give no value. Atoms' shares and charges, lengths and harmonic wavenumbers are r²SCAN's. A free energy adds the ideal gas and three modes for each atom that comes or goes, and no other change in the film's vibrations or edges. To see whether the glass itself had relaxed, each full shell's form was undone, with any missing O put back in the best of up to 25 holes. A form one hop away wasn't, and may include such a gain. It's the end of one of the lowest few hops, and others may end lower. In, Ga and Zn count as bonded to O within 2.65, 2.35 and 2.5 Å, and to H within 2.45, 2.2 and 2.25. A bond to O is broken or made if it passes that by 0.15 Å on both sides. Coordinates are in Å from the O, the vacant site, the H or the middle of two H.", "film's_making": "The film is modelled by 6 cubic, periodic and stoichiometric cells of 156 atoms, with no surface and no hydrogen of their own. A learned potential cooled each from a melt, at 10 K/ps from 1,900 to 700 K, at no pressure. 2 more of this film's cells were dropped for beginning to crystallise. r²SCAN relaxed the cells to zero pressure, though a cube keeps a shear stress of about 1 GPa, and aged them: it put a vacancy (neutral, and +2) or a proton at each O, or a hydride beside each metal atom, relaxed, undid that and relaxed again, and kept any form that was over 0.04 eV lower with no O–O or metal–metal bond. A wider search can still find lower ones. A sputtered or ALD film isn't made so, and its structure may differ.", "known_errors": "At 34 sites r²SCAN's search was repeated with twice the effort and another seed. Of their 60 forms, 49 kept their energy within 0.05 eV. Seven came out lower, by up to 0.4 eV (about 30% of r²SCAN's gap), and four higher, by up to 0.75. Forms in five compositions were relaxed again in cells eight times as large, in r²SCAN at the lower cutoff and with no new search. Some bare vacancies then gave their electrons to the band, and fell by 0.4 to 1.5 eV (30% of r²SCAN's gap or more), so the small cell can hold forms that a film wouldn't. They were all three neutral ones whose filled level lay within 0.3 eV of the conduction edge, three of 13 from there to 0.7, and seven of nine at +1 within 0.6, but none of 13 deeper forms. With electrons kept at the defect, 39 levels moved by 0.05 eV (root mean square; 4% of that gap), and 81 formation energies by 0.06, but 20 others, in which more than five atoms move over 0.5 Å, by 0.18 (15%). At the same structures, 16 r²SCAN levels differed in VASP by 0.04 eV, and 40 formation energies by 0.07 (root mean squares; 3 and 5% of the gap). From each method's conduction edge, 29 levels lay on average 0.57 eV higher in r²SCAN than in the RPA with G₀W₀'s edge, and 0.40 higher in HSE06 (19 and 14% of G₀W₀'s gap). DD-PBE0's and HISS's differed from the RPA's by 2 and 5% of it (root mean squares), though their gaps are 17% wider. Those tests were made before the hydroxyl was searched at −1. With about twice the starts its energy stayed within 0.05 eV at 17 of 24 sites, fell at six, by up to 0.3 eV (about 25% of r²SCAN's gap), and rose at one, by 0.4. A site then also starts from the whole cell's other minima, which lowered about one in eight, by a median of 0.3 eV and up to 1.2. Others may be missed by as much. In cells eight times as large, 20 forms with two electrons trapped beside one H were relaxed again too. Five of the nine whose filled level lay over r²SCAN's conduction edge or within 0.3 eV of it gave them to the band, but none of 11 deeper ones. With their electrons kept, their levels moved by 0.05 eV (root mean square; 3% of r²SCAN's gap). With the hydroxyl, 13 r²SCAN levels differed in VASP by 0.02 eV (2% of the gap), and 11 lay on average 0.57 eV over the RPA's, HSE06's 0.36 over, DD-PBE0's 0.04 under and HISS's 0.06 over (19, 12, 1 and 2% of G₀W₀'s gap). The correction for images puts its whole charge at the H, which by a model of two point charges lowers its level by about 0.02 eV.", "lab_check": "We found no measured thermodynamic level or formation energy of this defect in an amorphous film, so those and their trends with composition are unchecked. r²SCAN and HSE06 make H a shallow donor in crystalline ZnO, In₂O₃ and β-Ga₂O₃, as H or muonium is observed to be, while DD-PBE0 and HISS put its (+1/−1) level 0.3 eV under β-Ga₂O₃'s conduction edge. In dense amorphous InGaZnO₄ each method makes the lowest H⁺ stabler than the lowest H⁻ up to the conduction edge, in all eight cells, and in HSE06 no neutral atom was stable at any of 58 sites, as measured carriers and muons imply. A hydroxyl beside two trapped electrons, which was searched after that check, is stabler than the cell's lowest H⁺ at the edge in one of them in DD-PBE0 and HISS, and in none in r²SCAN or HSE06. With no bar set, H⁻'s filled level there (at the 50 or so sites where it stood out from the valence band) was on average 27% shallower in HSE06 than a measured state that grows with H but may be OH's, and 3 to 6% deeper in HISS and DD-PBE0. Five of hydrogen's harmonic wavenumbers in crystalline ZnO and In₂O₃ were 5.3% from measured ones in r²SCAN (root mean square, with the stretches' anharmonicity taken out), which just misses our bar of 5%. HSE06's gap of amorphous InGaZnO₄ is 21% under measured ones, and DD-PBE0's and HISS's are 8 to 9% over.", "cell": {"atoms": "In12 Ga12 Zn48 O84", "side_Å": 12.52, "film's_density_g/cm³": 5.7}, "site": "cell 4, site 118, an O that was chosen at random, apart from its cell's others", "cell's_gap_eV": {"r²SCAN": 1.25, "HSE06": 2.41, "DD-PBE0": 3.32, "HISS": 3.31, "HSE06, relaxed": 2.46}, "calculated_static_permittivity_in_the_correction": 12.2, "charges": [{"charge": "+1", "starting_structures": "56, of which 7 went to another place or bonding", "hydrogen_is": "a hydroxyl", "hydrogen": [{"nearest_O_Å": 0.98, "next_O_Å": 2.08, "between_those_O_Å": 3.06, "nearest_O's_metals": "Zn at 1.96 Å (4 O), Zn at 2.01 Å (4 O), In at 2.36 Å (5 O)", "Bader_charge_e": 0.59}], "from_the_chosen_site_Å": 3.49, "film's_change": {"furthest_move": "Zn by 0.64 Å", "move_over_0.5_Å": "1 Zn and 1 O", "bonds_broken": "1 Zn–O", "bonds_made": "1 Zn–O"}, "atoms_within_3.5_Å_xyz": "H 0.00 0.00 0.00; O 0.45 0.51 0.70; O -0.87 -0.95 -1.64; O -1.75 -1.19 0.87; Zn -0.02 2.32 0.13; Zn 2.38 0.05 0.40; Zn -0.62 -2.38 -0.28; Zn -2.46 0.05 -0.74; In -1.02 -0.08 2.45; O -1.70 1.95 -0.83; Zn 0.83 -0.77 -2.55; O 2.41 -0.87 -1.36; Zn -1.03 1.81 -2.68; O 1.00 -3.35 0.06", "H's_wavenumbers_cm⁻¹": [3455, 1006, 901], "formation_energy_eV": {"r²SCAN": -0.79, "HSE06": -0.56, "DD-PBE0": -0.18, "HISS": -0.18, "HSE06, relaxed": -0.53}, "of_which_the_images'_correction_in_r²SCAN_eV": 0.11, "to_add_for_a_free_energy_eV": {"for its H, against 0.05 bar of H₂": {"100 °C": 0.45}}}, {"charge": "0", "searched_without": "any start from the hydroxyl beside trapped electrons, which with one electron may be a form too, and the lowest", "starting_structures": "2, of which 1 trapped their charge elsewhere in the film and 1 gave electrons to the conduction band", "no_form": "r²SCAN found none here, and the hybrids weren't tried."}, {"charge": "−1", "searched_as": "H⁻ on metal", "starting_structures": "45, of which 8 went to another place or bonding and 6 gave electrons to the conduction band", "hydrogen_is": "H on metal", "hydrogen": [{"nearest_O_Å": 2.454, "its_metals": "In at 1.77 Å (5 O)", "Bader_charge_e": -0.41}], "from_the_chosen_site_Å": 3.28, "film's_change": {"furthest_move": "O by 1.31 Å", "move_over_0.5_Å": "1 O", "bonds_broken": "1 In–O"}, "atoms_within_3.5_Å_xyz": "H 0.00 0.00 0.00; In -1.70 -0.23 0.46; Ga -0.02 -1.44 -1.86; O 1.05 -2.14 -0.59; Zn 2.31 -1.11 0.52; O -2.10 1.24 -1.21; Zn -0.34 1.87 -1.95; O 1.13 2.39 -0.90; O -1.88 -1.61 -1.54; O -0.06 0.11 -2.94; O 1.47 -1.64 2.16; O -1.82 0.85 2.35; O -1.76 -1.99 1.76; Ga 2.68 1.52 -1.06; In 0.09 -3.02 1.30; O 3.19 0.66 0.49; O 1.03 1.37 2.86", "H's_wavenumbers_cm⁻¹": [1594, 704, 564], "highest_filled_Kohn–Sham_level_with_over_8%_on_H,_where_near_or_over_the_valence_edge_eV": {"HSE06": -2.13, "DD-PBE0": -3.02, "HISS": -2.97, "HSE06, relaxed": -2.15}, "formation_energy_eV": {"r²SCAN": 1.38, "HSE06": 1.17, "DD-PBE0": 0.77, "HISS": 0.76, "HSE06, relaxed": 1.14}, "of_which_the_images'_correction_in_r²SCAN_eV": 0.12, "to_add_for_a_free_energy_eV": {"for its H, against 0.05 bar of H₂": {"100 °C": 0.29, "250 °C": 0.41}}}, {"charge": "−1", "searched_as": "a hydroxyl beside two trapped electrons", "starting_structures": "95, of which 48 gave electrons to the conduction band, 9 went to another place or bonding and 3 trapped their charge elsewhere in the film", "hydrogen_is": "a hydroxyl", "hydrogen": [{"nearest_O_Å": 0.969, "next_O_Å": 2.36, "between_those_O_Å": 3.29, "nearest_O's_metals": "Zn at 1.99 Å (4 O), Zn at 2.03 Å (5 O)", "Bader_charge_e": 0.57}], "trapped_electrons": {"of_the_highest_filled_level": "In with 3 O has 14% (and gains 0.57 e), In with 3 O has 14% (and gains 0.57 e)", "closest_of_those_metals": "In–In at 2.76 Å, against 3.44 in the perfect film"}, "from_the_chosen_site_Å": 3.39, "film's_change": {"furthest_move": "O by 1.89 Å", "move_over_0.5_Å": "1 O and 1 In", "bonds_broken": "3 In–O", "bonds_made": "1 Zn–O"}, "atoms_within_3.5_Å_xyz": "H 0.00 0.00 0.00; O -0.04 0.56 0.79; O 0.19 -1.89 -1.40; Zn -1.94 1.15 0.70; Zn 1.26 -0.42 2.00; O -2.34 -0.24 -0.64; O 2.74 0.67 1.08; Ga 1.47 -1.14 -2.48; O 2.16 -2.06 1.30; O 1.18 0.56 -3.08; In -1.83 -1.65 -2.27; Ga -3.02 -1.62 0.37; In 2.20 2.63 0.47", "H's_wavenumbers_cm⁻¹": [3689, 967, 533], "trapped_electrons'_Kohn–Sham_level_eV": {"r²SCAN": -0.74, "HSE06": -1.51, "DD-PBE0": -2.35, "HISS": -2.11, "HSE06, relaxed": -1.54}, "formation_energy_eV": {"r²SCAN": 0.31, "HSE06": -0.05, "DD-PBE0": -0.46, "HISS": -0.47, "HSE06, relaxed": -0.07}, "of_which_the_images'_correction_in_r²SCAN_eV": 0.09, "to_add_for_a_free_energy_eV": {"for its H, against 0.05 bar of H₂": {"100 °C": 0.44}}, "relaxed_at_+1,_in_r²SCAN_at_the_lower_cutoff": {"over_the_form_given_at_+1_eV": 0.12, "film's_furthest_atom_from_its_first_place_Å": 0.64}}], "level_(+1/−1)_from_the_conduction_edge_eV": {"r²SCAN": 0.55, "HSE06": 0.25, "DD-PBE0": -0.14, "HISS": -0.15, "HSE06, relaxed": 0.23}, "that_level_with_each_form_at_−1_eV": {"searched as H⁻ on metal": {"r²SCAN": 1.08, "HSE06": 0.87, "DD-PBE0": 0.47, "HISS": 0.47, "HSE06, relaxed": 0.84}, "searched as a hydroxyl beside two trapped electrons": {"r²SCAN": 0.55, "HSE06": 0.25, "DD-PBE0": -0.14, "HISS": -0.15, "HSE06, relaxed": 0.23}}, "stable_charge_at_the_conduction_edge,_before_any_hop": {"r²SCAN": "+1", "HSE06": "+1", "DD-PBE0": "−1", "HISS": "−1", "HSE06, relaxed": "+1"}, "those_methods_agree_on_it": false, "repeats": [{"method": "r²SCAN in VASP 6.6.1, with its usual PAW potentials (In_d, Ga_d, Zn, O and H), at 600 eV and at the same k-point and structures. Where a filled level lies within 0.5 eV of the conduction edge, the lower of a singlet and a triplet is taken. A charged cell's PBEsol start warns of BRMIX, as it begins from neutral atoms. The gases, the alignment, the gap and the edge are VASP's own, the last two from a run at Γ alone.", "cell's_gap_eV": 1.21, "formation_energy_by_charge,_with_the_first_form_at_−1_eV": {"+1": -0.8, "−1": 1.38}, "level_(+1/−1)_with_the_first_form_at_−1,_from_the_conduction_edge_eV": 1.09}], "note_on_the_runs": "A run of rough relaxations has up to four, with the time of all and the steps of the longest.", "run_times": ["rough r²SCAN relaxations of a search, in our DFT code, 31 runs (156 to 157 atoms): 53 to 552 s each on 8 vCPUs (AMD EPYC).", "relaxations with a learned potential, and not DFT, 2 runs (157 atoms): 4 to 6 s each on one shared H100.", "r²SCAN relaxation and single point, in our DFT code, 4 runs (156 to 157 atoms): 150 to 218 s each on 8 vCPUs (AMD EPYC).", "single points in HSE06, DD-PBE0, HISS, with the search for lower states, in our DFT code, 3 runs (156 to 157 atoms): 35 to 46 s each on one H200.", "HSE06 relaxation and single point, in our DFT code, 3 runs (156 to 157 atoms): 19 to 25 s each on one H200.", "r²SCAN force constants by finite differences, in our DFT code, 3 runs (157 atoms): 189 to 887 s each on 8 vCPUs (AMD EPYC, Intel Xeon).", "the molecule H₂ in each method, in our DFT code (2 atoms): 51 s on one H200.", "rough r²SCAN relaxations of a search, in our DFT code, 27 runs (156 to 157 atoms): 138 to 2,225 s each on 4 vCPUs (AMD EPYC, Intel Xeon).", "single points in HSE06, DD-PBE0, HISS, with the search for lower states, in our DFT code (157 atoms): 39 s on one H100.", "HSE06 relaxation and single point, in our DFT code (157 atoms): 23 s on one H100.", "rough r²SCAN relaxations of a search, in our DFT code (156 atoms): 9 s on one H200.", "r²SCAN relaxation and single point, in our DFT code (156 atoms): 16 s on one H200.", "single points in r²SCAN, HSE06, DD-PBE0, HISS, with the search for lower states, in our DFT code (156 atoms): 97 s on one H200.", "single points in HSE06, with the search for lower states, in our DFT code (156 atoms): 31 s on one H200."]}